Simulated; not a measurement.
{"formula": "CaNiAl6", "space_group": "P4/mmm", "property": "electric field gradients and quadrupole couplings", "method": {"name": "r²SCAN", "program": "our DFT code", "known_error": "In our tests on 74 crystals, 83 quadrupole couplings of various elements lay typically 10% from the measured ones, and within 25% four times in five, though small ones can be far off."}, "notes": ["The gradients are for atoms at rest. Vzz is the tensor's principal value of largest size. A coupling is the size of eQVzz/h, for the isotope's tabulated quadrupole moment Q (Stone, IAEA, INDC(NDS)-0833, 2021). A site's number counts its element's sites in the structure's order.", "The gradient at Ni is less sure than the known error says. In our repeats of gradients over 0.3 × 10²¹ V/m² that passed our other checks, our DFT code's and VASP's sizes differed by over a quarter at 17 of 48 sites of Ni and 12 of 44 of Ir, against 4% of all others."], "caution": "Some of these results are doubtful; see the notes after them.", "values": {"sites": {"Ca": {"Vzz_1e21_V_per_m2": 1.87, "asymmetry": 0.0, "isotope": "43Ca", "quadrupole_coupling_size_MHz": 1.85, "highest_NQR_line_MHz": 0.396}, "Ni": {"Vzz_1e21_V_per_m2": -0.32, "asymmetry": 0.0, "isotope": "61Ni", "quadrupole_coupling_size_MHz": 1.25, "highest_NQR_line_MHz": 0.627}, "Al1": {"Vzz_1e21_V_per_m2": -0.78, "asymmetry": 0.0, "Vzz_axis": "along c (towards a neighbouring Al)", "isotope": "27Al", "quadrupole_coupling_size_MHz": 2.76, "highest_NQR_line_MHz": 0.829}, "Al2": {"Vzz_1e21_V_per_m2": 1.62, "asymmetry": 0.27, "Vzz_axis": "at right angles to c", "isotope": "27Al", "quadrupole_coupling_size_MHz": 5.75, "highest_NQR_line_MHz": 1.7}}}, "structure": {"cell": {"a": 4.148, "c": 8.51}, "sites": [["Ca", "1a", 0, 0, 0], ["Ni", "1b", 0, 0, 0.5], ["Al", "2h", 0.5, 0.5, 0.1488], ["Al", "4i", 0, 0.5, 0.3426]], "relaxed_in": "r²SCAN", "starting_structure": "a calculated one from the Alexandria database"}, "ground_state": {"method": "r²SCAN", "program": "our DFT code", "energy_above_hull_meV_per_atom": 13, "magnetic_order": "none"}, "notes_on_the_results": {"notes": ["By Löwdin's projections, Al1's p orbital along the axis of Vzz holds 0.81 electrons, and the two across it 0.81 each on average; Al2's p orbital along the axis of Vzz holds 0.63 electrons, and the two across it 0.78 each on average. These counts move charge from anions to cations, so they compare only between sites with like neighbours, and to about 0.03 electron. In our tests an imbalance of under 0.2 electron followed the gradient poorly.", "At Ca and Ni, a coarser mesh of k-points may change the gradient by up to a quarter, or by 0.04 × 10²¹ V/m² where it is small."]}, "run_times": {"this_property": ["Our DFT code, r²SCAN single point with electric field gradients (8 atoms, 2,700 k-points): 8 s on 16 vCPUs (AMD EPYC).", "Our DFT code, r²SCAN single point with electric field gradients (8 atoms, 1,210 k-points): 12 s on 4 vCPUs (AMD EPYC).", "Our DFT code, r²SCAN single point (8 atoms, 576 k-points): 12 s on 4 vCPUs (AMD EPYC).", "Together these used 3.7 vCPU-minutes."]}}